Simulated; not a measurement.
{"formula": "KPbB5O9", "space_group": "P2_1/c", "property": "refractive index and optical absorption", "method": {"name": "r²SCAN by independent particles, moved to HSE06's gap, without excitons, local fields, phonons or spin–orbit coupling", "program": "dft", "known_error": "In our tests on 54 crystals with direct gaps over 1.2 eV, it missed the refractive index measured below the gap by 3% on average, while Abbe numbers were about a quarter too high, and absorption near the edge was often only half the measured."}, "notes": ["If p, d or f levels of Pb form a band edge, spin–orbit coupling mixes them, which can brighten a weak or forbidden transition, though not one that parity forbids.", "The onsets share the error of HSE06's gap. In our tests on 56 compounds of Tl, Pb or Bi, HSE06 without spin–orbit coupling missed the measured gap by 0.5 eV on average, and was usually too wide.", "Coordinates of k are in the reciprocal axes of the conventional cell.", "The remaining notes are on the crystal's structure and ground state.", "The gap in r²SCAN is typically 20 to 30% too narrow, by our tests.", "With spin–orbit coupling a gap in r²SCAN is usually too narrow, so it needn't be nearer the real one than the gap without."], "caution": "Some of these results are doubtful; see the notes after them.", "values": {"refractive_index_at_long_wavelengths": 1.67, "electronic_permittivity": 2.8, "refractive_index_at_589_nm": 1.69, "refractive_index_at_589_nm_by_polarisation": {"along b": 1.68, "at 30° from c": 1.69, "at 34° from a": 1.71}, "birefringence_at_long_wavelengths": 0.036, "birefringence_at_589_nm": 0.038, "abbe_number": 49, "onset_of_direct_absorption_at_1_per_μm_eV": 6.02, "onset_above_band_gap_eV": 0.06, "onset_of_direct_absorption_at_10_per_μm_eV": 6.29, "direct_absorption_at_589_nm_per_μm": 0, "efficiency_of_an_ideal_solar_cell_0.5_μm_thick_by_direct_absorption_percent": 0.0}, "structure": {"cell": {"a": 6.736, "b": 8.43, "c": 13.728, "beta": 94.61}, "sites": [["K", "4e", 0.0149, 0.1489, 0.0972], ["Pb", "4e", 0.4081, 0.0189, 0.7313], ["B", "4e", 0.0257, 0.7087, 0.6839], ["B", "4e", 0.115, 0.0175, 0.311], ["B", "4e", 0.3189, 0.23, 0.3949], ["B", "4e", 0.3213, 0.6833, 0.5739], ["B", "4e", 0.4606, 0.1731, 0.0589], ["O", "4e", 0.0455, 0.6176, 0.2062], ["O", "4e", 0.1188, 0.6298, 0.7708], ["O", "4e", 0.1309, 0.6692, 0.5969], ["O", "4e", 0.1824, 0.1659, 0.8368], ["O", "4e", 0.2791, 0.0633, 0.3691], ["O", "4e", 0.3151, 0.2466, -0.0006], ["O", "4e", 0.356, 0.6432, 0.4791], ["O", "4e", 0.4295, 0.1334, 0.1513], ["O", "4e", 0.4748, 0.736, 0.6374]], "relaxed_in": "r²SCAN", "starting_structure": "a calculated one from the Materials Cloud three-dimensional crystals database, as copied in the data set Massive Atomic Diversity"}, "ground_state": {"method": "r²SCAN", "program": "dft", "energy_above_hull_meV_per_atom": 0, "magnetic_order": "none"}, "notes_on_the_results": {"notes": ["Every transition is moved up by 0.89 eV, which makes the least direct gap 6.01 eV, as in HSE06. The band gap in HSE06 is 5.96 eV, and without phonons nothing is absorbed between the two.", "The transition across r²SCAN's least direct gap, at a point near k = (0.25, 0, −0.25), is weak: its Kane energy 2|p|²/m is 0.21 eV, as a mean over polarisations. The first transition at that point whose mean Kane energy is 1 eV or more lies 1.01 eV higher.", "The polarisations' onsets lie close together: their spread, from where one reaches 1 per μm to where all do, is 0.05 eV.", "Up to 13 eV, the mean ε₂, smoothed by 0.1 eV, has peaks of 2.8 at 7.7 eV and 2.5 at 9.5 eV.", "Spin–orbit coupling, which is left out, narrows the least direct gap by 0.59 eV, and may move the onsets by as much.", "The remaining notes are on the crystal's structure and ground state.", "The ground state's band edges weren't searched for again with spin–orbit coupling, so its gap with that may be too wide."]}, "run_times": {"this_property": ["HSE06 single point with band energies (64 atoms, 8 k-points, bands at 8 k-points): 52 s on 32 vCPUs (Intel Xeon).", "r²SCAN single point with independent-particle optics (64 atoms, 24 k-points, 12-point k-mesh for the optics, 358 bands, k·p interpolation between the k-points): 93 s on 16 vCPUs (Intel Xeon).", "r²SCAN single point with independent-particle optics (64 atoms, 24 k-points, 1 k-point for the optics, 113 empty bands): 59 s on 16 vCPUs (Intel Xeon).", "Together these used 68 vCPU-minutes."]}}